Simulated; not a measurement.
{"formula": "Na2NbPN4", "space_group": "I-4", "property": "effective masses", "method": {"name": "r²SCAN without spin–orbit coupling or phonons, as the bare bands' conductivity masses, averaged over each edge's carriers at 300 K", "program": "The DFT code and BoltzTraP2 26.3.1", "known_error": "In our tests against HSE06 with spin–orbit coupling, r²SCAN's mean masses were 8% off for the electrons of 12 semiconductors and 13% off for the holes of nine, which were mostly too light."}, "notes": ["A carrier's mass is the harmonic mean over directions.", "The distance to the next band is the least at one k-point, among the states within 0.1 eV of the edge.", "Coordinates of k are in the reciprocal axes of the conventional cell.", "The remaining notes are on the crystal's structure and ground state.", "The gap in r²SCAN is typically 20 to 30% too narrow, by our tests."], "values": {"electron_mass_mₑ": 1.2, "electron_density_of_states_mass_mₑ": 1.2, "effective_density_of_conduction_states_at_300_K_per_cm3": 3.1e+19, "conduction_bottom_at": "zone-boundary point k = (0, 0, 1)", "distance_to_the_next_conduction_band_eV": 0.74, "hole_mass_mₑ": 2.1, "hole_masses_by_direction_mₑ": {"in the ab plane": 2.2, "along c": 2.0}, "hole_density_of_states_mass_mₑ": 5.4, "effective_density_of_valence_states_at_300_K_per_cm3": 3.1e+20, "valence_top_at": "near k = (0.06, 0.57, 0)", "distance_to_the_next_valence_band_eV": 0.0}, "structure": {"cell": {"a": 5.195, "c": 8.006}, "sites": [["Na", "2a", 0, 0, 0], ["Na", "2c", 0, 0.5, 0.25], ["Nb", "2b", 0, 0, 0.5], ["P", "2d", 0, 0.5, 0.75], ["N", "8g", 0.136, 0.2767, 0.6343]], "relaxed_in": "r²SCAN", "starting_structure": "a calculated one from the Alexandria database"}, "ground_state": {"method": "r²SCAN", "program": "dft", "energy_above_hull_meV_per_atom": 37, "magnetic_order": "none"}, "run_times": {"this_property": ["r²SCAN single point with band energies, 3 runs (8 atoms, 72 k-points): from 7 s (bands at 1 k-point) to 40 s (bands at 256 k-points) on 4 vCPUs (Intel Xeon), summing to 71 s.", "r²SCAN single point with band energies, 3 runs (8 atoms, 72 k-points): from 5 s to 10 s (both of those: bands at 320 k-points) on 16 vCPUs (Intel Xeon), summing to 21 s.", "BoltzTraP2, band interpolation and Boltzmann transport (8 atoms, 3 bands, 578 irreducible k-points): 7 s on 4 vCPUs (AMD EPYC).", "Together these used 11 vCPU-minutes."]}}